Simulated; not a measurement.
{"formula": "Ba2Ga2O5", "space_group": "Imma", "property": "band gap under pressure", "method": {"name": "r²SCAN, from cells of slightly less and more volume with the shape and atoms relaxed, at 0 K", "program": "dft", "known_error": "In our tests of r²SCAN on nine mostly stiff crystals without moments, the gap's dE/d ln V was on average 1.0 eV from the measured one and its dE/dP 7 meV per GPa, though a soft crystal's error per GPa can be many times that."}, "notes": ["The remaining notes are on the crystal's structure and ground state.", "The gap in r²SCAN is typically 20 to 30% too narrow, by our tests."], "caution": "Some of these results are doubtful; see the notes after them.", "structure": {"cell": {"a": 5.769, "b": 15.347, "c": 5.87}, "sites": [["Ba", "8h", 0, 0.1176, 0.5007], ["Ga", "4a", 0, 0, 0], ["Ga", "4e", 0, 0.25, 0.0579], ["O", "4c", 0.25, 0.25, 0.25], ["O", "8g", 0.25, 0.0073, 0.25], ["O", "8h", 0, 0.1392, 0.9424]], "relaxed_in": "r²SCAN", "starting_structure": "a guess, made by putting other elements into another crystal's structure, and relaxing or resizing it with learned potentials"}, "values": {"gap_slope_with_pressure_meV_per_GPa": 46.8, "gap_slope_with_log_volume_eV": -5.44, "least_direct_gap_slope_with_log_volume_eV": -5.44, "hydrostatic_bulk_modulus_GPa": 116}, "ground_state": {"method": "r²SCAN", "program": "dft", "energy_above_hull_meV_per_atom": 100, "band_gap_eV": 1.78, "magnetic_order": "none"}, "notes_on_the_results": {"notes": ["With 2% less and more volume (steps of 0.02 in ln V), and the shape and atoms relaxed, the pressure changes by +2.43 and −2.21 GPa, which is a bulk modulus of 116 GPa. Each 1% of volume changes a by 0.30%, b by 0.40% and c by 0.29%.", "The r²SCAN gap changes by +106 meV when squeezed and by −112 meV when stretched, so dE/d ln V is −5.44 eV and dE/dP is 46.8 meV per GPa.", "The gap stays direct, so the least direct gap has nearly the same slope.", "A small strain leads to a lower energy, so the structure may be unstable, and these results are for it with its symmetry kept.", "The remaining notes are on the crystal's structure and ground state.", "Learned potentials relaxed some other structures of this formula and put them higher, and DFT didn't calculate them, so one may still be lower."]}, "run_times": {"this_property": ["r²SCAN relaxation in a fixed cell, 6 runs (18 atoms, 147 k-points): from 10 s (1 step) to 21 s (4 steps) on 16 vCPUs (AMD EPYC), summing to 89 s.", "r²SCAN single point with band energies, 3 runs (18 atoms, 32 k-points, bands at 47 k-points): 8 to 9 s each on 16 vCPUs (AMD EPYC), summing to 26 s.", "Together these used 31 vCPU-minutes."]}}